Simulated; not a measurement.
{"material": "amorphous Si₃N₄", "defect": "interstitial Au", "method": "These results are calculated by density functional theory, in the hybrid HSE06 unless a key names another functional. The film is modelled by 6 periodic cells, with no surface, which were chosen from 32 for a low energy, a wide gap and few dangling bonds. First learned NEP potentials quenched them from the melt at about 20 K/ps and a chosen density, with springs against gas molecules, and the learned PET-MAD-S 1.6 annealed those. r²SCAN then aged each by keeping whichever of over 100 local disturbances lowered it, and r²SCAN+rVV10 relaxed it to zero stress. Plain r²SCAN then relaxed its atoms once more. Each site is a random hollow of a cell. The film only relaxes about the defect, and isn't melted or annealed with it, so an impurity that was there during growth may be bonded otherwise. The search can move the defect by a bond or more, and to another place at each charge. Our plane-wave PAW DFT code relaxed each charge at fixed volume and spin, first in r²SCAN (500 eV) from distorted starts and from the neighbouring charges' structures, and then in HSE06 (450 eV) from the best of those, and at some sites also from the bond that two holes make in the cell with nothing added, at Γ. Spin–orbit coupling and zero-point motion are left out. Charged cells have Kumagai and Oba's correction, and vertical levels that of Gake et al., both in our own code, with the film's dielectric constants from perturbation theory in r²SCAN, at Γ in one to three of its cells. A carrier that is trapped away from the defect gets a point charge of its own, even in a neutral cell. Where such a neutral has one pair and no spin, the defect's point charge is shifted by the dipole of the ions' moves. With a distant carrier the correction is rough, and can be off by more than the error stated below.", "known_error": "In our tests, mostly on vacancies, H and main-group guests in oxides and nitrides, a site's thermodynamic level in HSE06 moved by 0.05 eV in VASP at the same structures (root mean square), by 0.2 in a cell four times as large, and by 0.2 with 60% more starts, which moved a mean of six sites by 0.1. Most hardly moved, and a few by 1 eV or more. Those starts moved HSE06's vertical levels by 0.4 eV, and formation energies in both HSE06 and r²SCAN by 0.2, apart from two sites in Si₃N₄. Where we compared them, HSE06's gaps of such cells lay from about 1.5 eV under measured ones (SiO₂ and AlN) to about 1 over (Nb₂O₅), so whether a level near an edge is in a real film's gap isn't settled.", "check_against_measurements": "We found no measured level of an identified defect in an amorphous nitride. In HSE06, eleven vertical levels in amorphous oxides were 0.9 eV from measured absorption, photoemission and detrapping energies (root mean square), which misses our bar of 0.6, though an absorption also has the attraction that these leave out. The error in a change was 1.2 eV, against 2.1 for predicting none. HSE06's thermodynamic levels in two silicate glasses failed against redox potentials in melts: under 80% of pairs were in order, and changes were worse than predicting none. A melt compensates each charge and these cells don't, and the errors follow the defect's charge, by about 1 eV for each unit.", "definitions": "A level is the Fermi level at which two relaxed charges are equal in energy, whatever barrier lies between them. A vertical level keeps the atoms of its first charge, and has no attraction between electron and hole. Each method's edges are its own highest filled and lowest empty levels of the same cell with nothing added. They can be tail states, and they and the film's own traps can lie on the miscoordinated atoms that a fast quench leaves. U is the level at which a charge gains an electron less that at which it loses one. It is given only at sites where every carrier is on or beside the defect, and the spin on the Au changes in both steps with no bond between anions made or broken, so its mean needn't be the difference of the mean levels. A carrier counts as spread if under about half of it lies in a sphere of 15 atoms' volume. So small a cell can't hold a shallow, hydrogen-like state. A state with no unpaired electron is spin-restricted. Each method has its own state of each charge, which is the lowest that it found before any correction, except that one with a spread carrier has to be 0.7 eV lower to count, and one with a carrier trapped elsewhere 0.5 eV. Charges that weren't tried can be lower, as the film itself can trap further carriers. A bond is any contact within 0.45 Å of the covalent radii's sum that no third atom bridges at over 80°. But two cations, or two anions, that have two N or O neighbours in common count as bonded only if they share a filled orbital near the gap. Formation energies have the Fermi level at the method's own valence edge, and exchange atoms with fcc Au. They leave out what the glass itself gained, where undoing the defect shows a gain. If the Au held all the change, its formal valence would be the charge. An atom's spin or share is that in its Voronoi cell. Where a state lists contacts between the film's cations, two that have an N or O neighbour in common appear only if they share a filled orbital near the gap. A real bond can be missing from that list.", "charges_tried": ["+3", "+2", "+1", "0", "−1"], "site": "4 of 6", "place_angstrom": [0.37, 0.4, 9.57], "the_host_cells_atoms_by_number_of_bonds_in_r2scan": {"N": {"2": 3, "3": 56, "4": 5}, "Si": {"4": 46, "5": 2}}, "structure_before_relaxing_made_from_the_r2scan_host": {"lattice_angstrom": [[10.895, -0.11, -0.23], [-0.111, 10.593, 0.037], [-0.231, 0.037, 10.568]], "positions_angstrom": {"N1": [8.18, 4.23, 0.93], "N2": [6.52, 0.1, 9.46], "N3": [7.82, 9.2, 4.79], "N4": [3.16, 2.53, 0.58], "N5": [0.16, 4.86, 8.09], "N6": [5.73, 0.32, 6.84], "N7": [5.23, 3.56, 2.25], "N8": [5.9, 0.13, 4.06], "N9": [1.57, 10.33, 7.78], "N10": [7.11, 6.58, 0.59], "N11": [5.29, 4.15, 7.15], "N12": [2.09, 9.65, 10.44], "N13": [7.27, 9.54, 2.02], "N14": [4.32, 7.58, 6.56], "N15": [3.23, 3.65, 5.17], "N16": [2.48, 4.24, 2.72], "N17": [7.47, 2.34, 8.16], "N18": [1.25, 0.19, 2.22], "N19": [9.86, 2.35, 6.88], "N20": [9.54, 6.27, 9.98], "N21": [8.59, 1.46, 0.4], "N22": [4.88, 6.47, 9.06], "N23": [1.02, 7.09, 6.51], "N24": [9.58, 3.28, 4.01], "N25": [4.81, 5.26, 4.49], "N26": [6.9, 1.74, 2.34], "N27": [1.92, 1.7, 6.45], "N28": [6.91, 8.38, 7.76], "N29": [8.71, 10.39, 7.96], "N30": [4.51, 9.2, 8.72], "N31": [4.66, 8.19, 0.63], "N32": [4.71, 6.1, 1.79], "N33": [8.92, 7.16, 2.11], "N34": [7.29, 5.13, 8.63], "N35": [2.18, 9.92, 4.8], "N36": [9.76, 3.53, 9.56], "N37": [10.87, 2.75, 1.55], "N38": [7.17, 5.26, 3.31], "N39": [8.37, 8.78, 10.25], "N40": [5.85, 2.62, 10.38], "N41": [7.79, 4.11, 5.99], "N42": [1.22, 1.8, 4.05], "N43": [1.27, 2.48, 8.97], "N44": [5.33, 8.03, 3.6], "N45": [9.33, 7.93, 6.5], "N46": [3.6, 4.05, 9.38], "N47": [-0.28, 8.82, 8.97], "N48": [2.66, 8.55, 2.48], "N49": [1.31, 4.8, 0.21], "N50": [10.42, 10.21, 5.78], "N51": [2.99, 6.85, 4.39], "N52": [9.47, 0.51, 3.03], "N53": [5.72, 2.46, 4.88], "N54": [2.82, 5.52, 7.28], "N55": [0.02, 5.5, 2.73], "N56": [2.38, 7.81, 8.79], "N57": [3.78, 1.49, 3.0], "N58": [8.13, 1.24, 5.53], "N59": [3.88, 1.31, 8.79], "N60": [9.49, 5.95, 4.81], "N61": [0.95, 4.51, 5.32], "N62": [0.29, 7.95, 4.06], "N63": [0.25, 8.2, 1.18], "N64": [6.75, 6.78, 5.57], "Si65": [7.53, 9.54, 8.91], "Si66": [2.08, 3.61, 10.06], "Si67": [6.29, 0.96, 5.51], "Si68": [5.5, 5.11, 2.94], "Si69": [5.27, 7.87, 7.98], "Si70": [10.62, 7.15, 2.35], "Si71": [8.03, 5.71, 1.96], "Si72": [4.94, 7.01, 5.02], "Si73": [5.34, 6.65, 0.23], "Si74": [1.35, 0.1, 6.06], "Si75": [7.65, 8.09, 6.18], "Si76": [7.79, 5.53, 4.99], "Si77": [4.2, 5.05, 8.19], "Si78": [5.13, 0.16, 8.33], "Si79": [10.46, 7.28, 5.35], "Si80": [6.63, 3.06, 1.33], "Si81": [-0.21, 3.17, 8.38], "Si82": [4.85, 3.74, 5.55], "Si83": [8.1, 0.59, 1.91], "Si84": [1.75, 2.88, 5.28], "Si85": [2.38, 0.58, 3.5], "Si86": [2.02, 8.28, 4.08], "Si87": [7.11, 1.65, 9.69], "Si88": [3.44, 8.7, 9.91], "Si89": [10.62, 5.05, 9.49], "Si90": [6.99, 3.97, 7.55], "Si91": [8.9, 2.9, 5.45], "Si92": [9.89, 9.35, 7.28], "Si93": [9.53, 2.9, 0.5], "Si94": [7.93, 5.56, 10.0], "Si95": [7.91, 8.21, 1.15], "Si96": [9.12, -0.08, 4.68], "Si97": [0.98, 4.37, 1.87], "Si98": [1.35, 9.15, 8.96], "Si99": [4.19, 7.75, 2.26], "Si100": [2.68, 7.22, 7.19], "Si101": [3.54, 2.98, 2.14], "Si102": [11.0, 1.32, 2.58], "Si103": [2.93, 5.1, 4.26], "Si104": [5.48, 1.63, 3.37], "Si105": [6.51, 9.3, 3.63], "Si106": [1.56, 9.36, 1.39], "Si107": [1.18, 5.39, 6.84], "Si108": [2.27, 1.35, 8.1], "Si109": [10.42, 4.69, 4.07], "Si110": [8.53, 1.32, 7.27], "Si111": [9.9, 7.98, 10.1], "Si112": [4.21, 2.55, 9.93], "Au113": [0.37, 0.4, 9.57]}}, "gap_in_hse06_ev": 4.14, "gap_in_r2scan_ev": 3.26, "levels": [{"charges": "+3/+2", "above_valence_edge_in_hse06_ev": -0.24, "below_conduction_edge_in_hse06_ev": 4.38, "above_valence_edge_in_r2scan_ev": -0.74, "notes_on_hse06": ["Here it lies below the valence edge, so charge +3 is at best metastable.", "Here a carrier lies mainly on the film's atoms beyond the defect's first neighbours at charge +3, in a trap that the film has anyway or that the defect made."]}, {"charges": "+2/+1", "above_valence_edge_in_hse06_ev": 0.23, "below_conduction_edge_in_hse06_ev": 3.9, "above_valence_edge_in_r2scan_ev": -0.42}, {"charges": "+1/0", "above_valence_edge_in_hse06_ev": 2.03, "below_conduction_edge_in_hse06_ev": 2.11, "above_valence_edge_in_r2scan_ev": 1.33}, {"charges": "0/−1", "above_valence_edge_in_hse06_ev": 2.03, "below_conduction_edge_in_hse06_ev": 2.11, "above_valence_edge_in_r2scan_ev": 1.41}, {"charges": "+1/−1", "above_valence_edge_in_hse06_ev": 2.03, "below_conduction_edge_in_hse06_ev": 2.11, "above_valence_edge_in_r2scan_ev": 1.37}], "vertical_levels": [{"from_charge": "+2", "to_charge": "+1", "above_valence_edge_in_hse06_ev": 1.01, "below_conduction_edge_in_hse06_ev": 3.13}, {"from_charge": "+1", "to_charge": "0", "above_valence_edge_in_hse06_ev": 3.18, "below_conduction_edge_in_hse06_ev": 0.96}, {"from_charge": "0", "to_charge": "+1", "above_valence_edge_in_hse06_ev": 0.69, "below_conduction_edge_in_hse06_ev": 3.45}, {"from_charge": "0", "to_charge": "−1", "above_valence_edge_in_hse06_ev": 3.01, "below_conduction_edge_in_hse06_ev": 1.13}, {"from_charge": "−1", "to_charge": "0", "above_valence_edge_in_hse06_ev": 1.2, "below_conduction_edge_in_hse06_ev": 2.94}], "u_by_charge_in_hse06_ev": {"+1": 1.8, "0": 0.0}, "states_in_hse06": [{"charge": "+3", "unpaired_electrons": 2, "carriers": "some trapped elsewhere in the film", "formation_energy_in_r2scan_ev": 1.35, "correction_included_in_hse06_ev": 2.76, "bonds_of_the_added_Au": "N at 2.02, N at 2.16, N at 2.33 Å", "atoms_with_most_spin": [{"atom": "N6", "spin": 0.75, "from_the_added_atom_angstrom": 6.2, "bonds": "Si at 1.65, Si at 1.69 Å"}, {"atom": "Au113", "spin": 0.46}, {"atom": "N18", "spin": 0.16, "from_the_added_atom_angstrom": 2.0, "bonds": "Si at 1.70, Si at 1.71, Au at 2.02 Å"}, {"atom": "N4", "spin": 0.13, "from_the_added_atom_angstrom": 2.3, "bonds": "Si at 1.70, Si at 1.75, Si at 1.79, Au at 2.33 Å"}], "other_minima": [{"uncorrected_energy_over_this_in_hse06_ev": 0.2, "unpaired_electrons": 0}, {"uncorrected_energy_over_this_in_hse06_ev": 0.4, "unpaired_electrons": 2}], "unpaired_electrons_tried_in_either_method": [0, 2], "starts": {"HSE06": 4, "r²SCAN": 21}, "largest_force_ev_per_angstrom": 0.013, "relaxed_positions_of_atoms_that_moved_over_0.15_angstrom": {"N5": [0.28, 4.77, 8.15], "N6": [5.85, 0.43, 6.93], "N18": [1.41, 0.07, 2.02], "N37": [10.77, 2.87, 1.63], "N43": [1.25, 2.38, 9.09], "N48": [2.67, 8.35, 2.46], "N52": [9.39, 0.62, 3.12], "Si85": [2.24, 0.62, 3.41], "Si102": [10.49, 1.99, 3.12], "Si106": [1.64, 9.15, 1.35], "Au113": [1.12, 1.22, 10.91]}}, {"charge": "+2", "unpaired_electrons": 1, "carriers": "on or beside the defect", "lowest_of_the_charges_tried_at_fermi_levels": "below 0.23 eV", "formation_energy_in_r2scan_ev": 0.61, "correction_included_in_hse06_ev": 1.46, "bonds_of_the_added_Au": "N at 2.02, N at 2.16, N at 2.32 Å", "atoms_with_most_spin": [{"atom": "Au113", "spin": 0.45}, {"atom": "N18", "spin": 0.16, "from_the_added_atom_angstrom": 2.0, "bonds": "Si at 1.70, Si at 1.71, Au at 2.02 Å"}, {"atom": "N4", "spin": 0.14, "from_the_added_atom_angstrom": 2.3, "bonds": "Si at 1.71, Si at 1.75, Si at 1.80, Au at 2.32 Å"}], "unpaired_electrons_tried_in_either_method": [1], "starts": {"HSE06": 1, "r²SCAN": 20}, "largest_force_ev_per_angstrom": 0.036, "relaxed_positions_of_atoms_that_moved_over_0.15_angstrom": {"N5": [0.27, 4.77, 8.15], "N18": [1.41, 0.07, 2.03], "N37": [10.77, 2.88, 1.64], "N43": [1.24, 2.37, 9.08], "N48": [2.67, 8.35, 2.47], "N52": [9.39, 0.62, 3.13], "Si85": [2.24, 0.63, 3.41], "Si102": [10.48, 2.0, 3.12], "Si106": [1.64, 9.15, 1.36], "Au113": [1.12, 1.22, 10.91]}}, {"charge": "+1", "unpaired_electrons": 0, "carriers": "on or beside the defect", "lowest_of_the_charges_tried_at_fermi_levels": "above 0.23 eV and below 2.03 eV", "formation_energy_in_r2scan_ev": 0.19, "correction_included_in_hse06_ev": 0.57, "bonds_of_the_added_Au": "N at 2.07, N at 2.12, Si at 2.38 Å", "other_minima": [{"uncorrected_energy_over_this_in_hse06_ev": 0.06, "unpaired_electrons": 0}], "unpaired_electrons_tried_in_either_method": [0, 2], "starts": {"HSE06": 2, "r²SCAN": 18}, "largest_force_ev_per_angstrom": 0.02, "relaxed_positions_of_atoms_that_moved_over_0.15_angstrom": {"N1": [7.86, 4.41, 0.93], "N10": [7.1, 6.75, 0.57], "N18": [1.33, 0.06, 2.0], "N35": [2.09, 9.96, 4.69], "N36": [9.82, 3.36, 9.56], "N37": [10.79, 2.88, 1.7], "N43": [1.26, 2.32, 9.05], "N48": [2.65, 8.37, 2.46], "N52": [9.39, 0.62, 3.14], "Si71": [7.9, 5.81, 1.95], "Si85": [2.21, 0.63, 3.36], "Si93": [10.09, 2.25, 0.29], "Si102": [10.46, 2.01, 3.16], "Si106": [1.61, 9.16, 1.35], "Au113": [0.93, 1.11, 10.77]}}, {"charge": "0", "unpaired_electrons": 1, "carriers": "on or beside the defect", "formation_energy_in_r2scan_ev": 1.52, "bonds_of_the_added_Au": "N at 2.21, Si at 2.28, N at 2.41 Å", "atoms_with_most_spin": [{"atom": "Au113", "spin": 0.39}, {"atom": "N18", "spin": 0.17, "from_the_added_atom_angstrom": 2.2, "bonds": "Si at 1.67, Si at 1.68, Au at 2.21 Å"}, {"atom": "N43", "spin": 0.13, "from_the_added_atom_angstrom": 2.6, "bonds": "Si at 1.75, Si at 1.76, Si at 1.79 Å"}, {"atom": "Si93", "spin": 0.12, "from_the_added_atom_angstrom": 2.3, "bonds": "N at 1.70, N at 1.73, N at 1.73, Au at 2.28 Å"}], "unpaired_electrons_tried_in_either_method": [1], "starts": {"HSE06": 1, "r²SCAN": 22}, "largest_force_ev_per_angstrom": 0.02, "relaxed_positions_of_atoms_that_moved_over_0.15_angstrom": {"N1": [7.83, 4.42, 0.94], "N10": [7.09, 6.77, 0.58], "N18": [1.38, -0.01, 2.11], "N36": [9.83, 3.36, 9.55], "N37": [10.8, 2.86, 1.66], "N43": [1.37, 2.55, 8.86], "N48": [2.65, 8.3, 2.46], "N52": [9.39, 0.62, 3.14], "N61": [0.88, 4.43, 5.44], "N63": [0.27, 8.05, 1.15], "Si71": [7.89, 5.81, 1.95], "Si85": [2.23, 0.61, 3.41], "Si93": [10.14, 2.17, 0.22], "Si102": [10.48, 2.0, 3.12], "Si106": [1.62, 9.13, 1.39], "Au113": [0.73, 0.85, 10.67]}}, {"charge": "−1", "unpaired_electrons": 0, "carriers": "on or beside the defect", "lowest_of_the_charges_tried_at_fermi_levels": "above 2.03 eV", "formation_energy_in_r2scan_ev": 2.93, "correction_included_in_hse06_ev": -0.13, "bonds_of_the_added_Au": "Si at 2.24, N at 2.34, N at 2.44 Å", "unpaired_electrons_tried_in_either_method": [0], "starts": {"HSE06": 1, "r²SCAN": 25}, "largest_force_ev_per_angstrom": 0.021, "relaxed_positions_of_atoms_that_moved_over_0.15_angstrom": {"N1": [7.82, 4.42, 0.94], "N10": [7.09, 6.77, 0.58], "N18": [1.38, -0.05, 2.21], "N36": [9.84, 3.38, 9.54], "N43": [1.47, 2.74, 8.71], "N46": [3.72, 4.12, 9.47], "N47": [-0.28, 8.67, 8.91], "N48": [2.65, 8.26, 2.46], "N52": [9.4, 0.61, 3.13], "N61": [0.87, 4.42, 5.46], "N63": [0.26, 8.05, 1.16], "Si71": [7.89, 5.81, 1.95], "Si93": [10.19, 2.1, 0.15], "Si102": [10.52, 1.98, 3.09], "Si106": [1.61, 9.16, 1.42], "Au113": [0.61, 0.69, 10.5]}}]}